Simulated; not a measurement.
{"formula": "Rb3Y2InS6", "space_group": "C2/m", "property": "orbital make-up of the electronic states", "method": {"name": "r²SCAN+rVV10, with Löwdin's projections of the states", "program": "our DFT code", "known_error": "In our tests on 61 crystals, our DFT code and VASP agreed within 0.05 eV on a centre and 1 point on a share nine times in ten, but another choice of orbitals often changes a share by 10 to 60% of itself, and typically moves a centre by 0.1 eV, or by 0.3 for an early metal's d and 0.7 for a metal's p."}, "notes": ["Our DFT code projects the states on free atoms' orbitals, made orthogonal by Löwdin's method, and our own script averages over energy, so counts and shares are approximate.", "A shell's centre is the mean energy of the middle 80% of its filled states, over all its element's atoms, and its marks are the means around their 10% and 90% points. Its count includes its share of the bonds, so a formally empty shell has one too.", "Energies are from the valence-band top, and states are counted down to −17 eV. A shell may have gaps between its marks, so its centre is a mean and needn't be a level. Weight in a distant band can pull a mark far out, and the centre too.", "The shares of the highest filled and the lowest empty state are means over any states that are degenerate with them. Those within 0.3 eV can differ, since a flatter band nearby can outweigh that state.", "The rest of the states lies in shells that aren't named, such as most elements' outer s, or in no orbital, as between the atoms. Most metals' empty p shells aren't projected on, so their neighbours' counts and shares take in part of that weight.", "The d shell of Y is wide enough to take in part of the neighbours' states, so its weight in the filled states can be too high.", "These states are calculated without spin–orbit coupling, which would split In 5p and Rb 4p.", "The remaining notes are on the crystal's structure and ground state.", "The gap in r²SCAN+rVV10 is typically 20 to 30% too narrow, by our tests."], "values": {"filled_shells": {"Rb 4p": {"electrons_per_atom": 6.0, "centre_eV": -10.12, "lower_mark_eV": -10.8, "upper_mark_eV": -9.9}, "Y 4d": {"electrons_per_atom": 1.7, "centre_eV": null, "lower_mark_eV": null, "upper_mark_eV": -0.9}, "In 5s": {"electrons_per_atom": 0.9, "centre_eV": -5.26, "lower_mark_eV": -11.8, "upper_mark_eV": -4.2}, "In 5p": {"electrons_per_atom": 1.5, "centre_eV": null, "lower_mark_eV": null, "upper_mark_eV": -1.7}, "S 3p": {"electrons_per_atom": 4.9, "centre_eV": -1.31, "lower_mark_eV": -2.8, "upper_mark_eV": -0.3}}, "shares_within_0.3_eV_of_the_valence_band_top_percent": {"S 3p": 95, "Y 4d": 1, "the rest": 3}, "shares_within_0.3_eV_of_the_conduction_band_bottom_percent": {"Y 4d": 40, "In 5s": 34, "S 3p": 17, "the rest": 10}, "shares_of_the_highest_filled_state_percent": {"S 3p": 97, "In 5p": 1, "Y 4d": 1, "the rest": 1}, "shares_of_the_lowest_empty_state_percent": {"Y 4d": 46, "In 5s": 32, "S 3p": 13, "the rest": 9}}, "structure": {"cell": {"a": 6.93, "b": 12.002, "c": 7.958, "beta": 106.9}, "sites": [["Rb", "2a", 0, 0, 0], ["Rb", "4g", 0, 0.3318, 0], ["Y", "4h", 0, 0.1665, 0.5], ["In", "2d", 0, 0.5, 0.5], ["S", "4i", 0.2388, 0, 0.6931], ["S", "8j", 0.2268, 0.3373, 0.6922]], "relaxed_in": "r²SCAN+rVV10", "starting_structure": "a calculated one from the Alexandria database"}, "ground_state": {"method": "r²SCAN+rVV10", "program": "our DFT code", "energy_above_hull_meV_per_atom": 42, "magnetic_order": "none"}, "notes_on_the_results": {"notes": ["Part of Y 4d lies far down, among the s bands, which pull its lower mark down to −11.1 eV, and can pull its centre too, which comes out at −2.82 eV, so neither is given as a value.", "Part of In 5p lies far down, among the s bands, which pull its lower mark down to −11.5 eV, and can pull its centre too, which comes out at −5.31 eV, so neither is given as a value.", "The highest energy at which Rb 4p holds most of the states is −9.61 eV, and the next band begins 5.10 eV above that."]}, "run_times": {"this_property": ["Our DFT code, r²SCAN+rVV10 single point with density of states (12 atoms, 100 k-points, 800-point k-mesh for the density of states): 50 s on 16 vCPUs (Intel Xeon)."]}}